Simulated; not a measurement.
{"formula": "C26H22Br2N2O2", "space_group": "P-1", "property": "Bader charges", "method": {"name": "r²SCAN+rVV10, with Bader's analysis of the density", "program": "our DFT code", "known_error": "In our tests on over 100 crystals, our DFT code's and VASP's mean charges of an element differed by 0.01 e in the median, and by about 0.3 e at most, in perchlorates, where our DFT code's match a calculation with all the electrons."}, "notes": ["Sites are numbered by element in the order of the structure's list, and are given only where an element's atoms differ by 0.05 e or more.", "A Bader charge is not an oxidation state: in a salt it's usually smaller, and in an alloy it also counts how the atoms share the space.", "Our own script averages the atoms' charges, and gives any maximum of the density on a bond between two like atoms of a non-metal or metalloid to those atoms.", "The remaining notes are on the crystal's structure and ground state.", "In a crystal of molecules, the gap in r²SCAN+rVV10 was typically 35 to 45% narrower than by G₀W₀ in our tests."], "structure": {"cell": {"a": 7.279, "b": 9.46, "c": 9.459, "alpha": 118.47, "beta": 96.42, "gamma": 104.43}, "sites": [["C", "2i", 0.0222, 0.3427, 0.4469], ["C", "2i", 0.1482, 0.6498, 0.6271], ["C", "2i", 0.1712, 0.4917, 0.5747], ["C", "2i", 0.171, 0.353, 0.0839], ["C", "2i", 0.1821, 0.5186, 0.1882], ["C", "2i", 0.215, 0.1379, 0.8277], ["C", "2i", 0.2173, 0.306, 0.9308], ["C", "2i", 0.2396, 0.6406, 0.1435], ["C", "2i", 0.2646, 0.0923, 0.6802], ["C", "2i", 0.2725, 0.4284, 0.8811], ["C", "2i", 0.286, 0.6003, 0.9935], ["C", "2i", 0.3112, 0.2126, 0.6333], ["C", "2i", 0.3562, 0.4809, 0.6514], ["H", "2i", 0.0417, 0.2197, 0.4022], ["H", "2i", 0.131, 0.2565, 0.1168], ["H", "2i", 0.1478, 0.5564, 0.3068], ["H", "2i", 0.1773, 0.0496, 0.8709], ["H", "2i", 0.2645, 0.7657, 0.7256], ["H", "2i", 0.2492, 0.7721, 0.2253], ["H", "2i", 0.2709, 0.9664, 0.5996], ["H", "2i", 0.338, 0.831, 0.0401], ["H", "2i", 0.3448, 0.1795, 0.5147], ["H", "2i", 0.4244, 0.415, 0.5541], ["H", "2i", 0.4612, 0.6069, 0.7442], ["O", "2i", 0.3461, 0.7192, 0.9548], ["N", "2i", 0.3137, 0.3728, 0.7272], ["Br", "2i", 0.3112, 0.0681, 0.2095]], "relaxed_in": "r²SCAN+rVV10", "starting_structure": "a measured one from the Crystallography Open Database"}, "values": {"mean_charges_e": {"C": 0.12, "H": 0.15, "O": -1.21, "N": -1.29, "Br": -0.74}, "charges_of_unlike_sites_e": {"C1": -0.06, "C2": -0.03, "C3": -0.03, "C4": -0.01, "C5": -0.03, "C6": -0.01, "C7": 0.01, "C8": -0.03, "C9": 0.02, "C10": 0.4, "C11": 0.64, "C12": 0.47, "C13": 0.28, "H1": 0.06, "H2": 0.1, "H3": 0.07, "H4": 0.12, "H5": 0.1, "H6": 0.09, "H7": 0.09, "H8": 0.61, "H9": 0.17, "H10": 0.06, "H11": 0.14}, "mean_basin_volumes_Å3": {"C": 10.0, "H": 5.6, "O": 14.9, "N": 10.8, "Br": 43.5}}, "ground_state": {"method": "r²SCAN+rVV10", "program": "our DFT code", "energy_above_hull_meV_per_atom": 205, "magnetic_order": "none"}, "notes_on_the_results": {"notes": ["The basins leave out 2% of the cell, where the density is under 0.001 electrons per bohr³."]}, "run_times": {"this_property": ["Our DFT code, r²SCAN+rVV10 single point with Bader charges (54 atoms, 80 k-points): 33 s on 16 vCPUs (AMD EPYC)."]}}